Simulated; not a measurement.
{"formula": "V4W2Al3C3", "space_group": "C2/c", "property": "optical response and colour of a metal", "method": {"name": "r²SCAN", "program": "dft", "known_error": "In our tests on 21 metals, its reflectance near 633 nm missed the measured one by 4 percentage points in the median, but by 19 to 28 in copper, TiN and AuAl₂, and in an earlier test by 38 in VN."}, "notes": ["The spectrum is that of independent particles, without local fields or spin–orbit coupling. The free electrons' damping isn't calculated, but taken as 0.1 eV. The transitions between bands are smeared by 0.1 eV, and their lifetimes, which would smooth peaks and dips, are left out.", "A reflectance is a flat surface's at normal incidence, and the colour is that of its mirror reflection in daylight. They and ε are means over polarisations. The film is free-standing and has that mean ε, and the sunlight is AM1.5G. The sphere is far smaller than the wavelength, and a value for a range is a mean over photon energy. The dip is the lowest clear local minimum from 390 to 750 nm, and its place is only rough.", "The lowest plasmon is taken as the first energy at which ε₁ rises through zero with an ε₂ under 2, or under 5 if that zero is sharp. The strongest peak of energy loss can lie far higher. Over 8 eV ε₁ often grazes zero, so the plasmon can be many eV wide, and another zero could have counted. Its energy hasn't been tested against measurement."], "structure": {"cell": {"a": 8.792, "b": 5.076, "c": 13.54, "beta": 102.5}, "sites": [["V", "8f", 0.1118, 0.0833, 0.0857], ["V", "8f", 0.2215, 0.0835, 0.4143], ["W", "8f", 0.0538, 0.4165, 0.9108], ["Al", "4e", 0, 0.9268, 0.25], ["Al", "8f", 0.1718, 0.4116, 0.25], ["C", "4c", 0.25, 0.25, 0], ["C", "8f", 0.0855, 0.2436, 0.5]], "relaxed_in": "r²SCAN", "starting_structure": "a calculated one from the Open Quantum Materials Database"}, "values": {"unscreened_plasma_energy_of_free_electrons_eV": 4.05, "least_unscreened_plasma_energy_over_polarisations_eV": 2.56, "polarisation_of_plasmon_and_onset": "in the direction in which the crystal conducts best", "lowest_plasmon_eV": 22.22, "interband_onset_eV": null, "reflectance_percent": {"450 nm": 48, "550 nm": 39, "633 nm": 45, "650 nm": 47}, "permittivity_at_633_nm": {"ε1": 3.4, "ε2": 14}, "dip_in_reflectance": {"wavelength_nm": 560, "reflectance_percent": 39}, "interband_ε2": {"0.5 eV": 55, "0.75 eV": 26, "1 eV": 18, "1.25 eV": 16, "1.5 eV": 19, "2 eV": 13, "3 eV": 18, "5 eV": 13}, "colour_CIELAB": {"L*": 70, "a*": 6, "b*": -7, "C*": 10}, "sunlight_absorbed_by_an_opaque_piece_percent": 48, "daylight_through_a_10_nm_film_percent": 33, "width_of_hyperbolic_range_eV": 0.0, "absorption_of_a_small_sphere_in_water_um2_per_um3": {"400 to 700 nm": 12, "700 to 1350 nm": 6.3}, "mean_interband_ε2_from_800_to_2500_nm": 24}, "ground_state": {"method": "r²SCAN", "program": "dft", "energy_above_hull_meV_per_atom": 40, "magnetic_order": "none"}, "notes_on_the_results": {"notes": ["The free electrons' plasma energy is 4.05 eV (4.6 along a, 4.6 along b and 2.6 perpendicular to the ab plane). The plasmon is given for light polarised in the direction in which the crystal conducts best. That polarisation's ε₁ first rises through zero at 1.90 eV, but with an ε₂ of 12 that is too damped to count as a plasmon. The lowest zero that is sharp, or has little loss, is the plasmon at 22.22 eV.", "Up to 8 eV, the mean ε₂ of the transitions between bands has a local peak of 19 at 2.8 eV. For light polarised in the direction in which the crystal conducts best, the ε₂ of the transitions between bands is already over 1 at 0.3 eV, the lowest energy that is looked at, so no onset is given. A clear window, in which it stays under 1 just above the plasmon, is looked for only where the plasmon lies under 5 eV.", "At 633 nm, depending on the polarisation, the reflectance runs from 42 to 50%, a contrast of 8 points.", "Between 0.5 and 5 eV, a small sphere of it in water absorbs with its most prominent peak at 2.00 eV, where its cross-section for each volume is 14 μm² per μm³ and ε is 1.6 + 11i for the polarisation that absorbs most. By 5 eV that cross-section has risen further, to 36. The sphere's plasmon needs ε₁ near −3.5 and a small ε₂.", "From 0.57 eV to 1.89 eV, ε₁ is negative for one polarisation and positive for another, and that is the widest of several such stretches. But to count as hyperbolic it has to be larger in size than ε₂ in both, and no such range is 0.05 eV wide. Within that stretch it comes nearest at 1.04 eV, where ε is −16 + 19i along b and 14 + 17i perpendicular to the ab plane."]}, "run_times": {"this_property": ["r²SCAN single point with independent-particle optics (24 atoms, 225 k-points, 257 bands, k·p interpolation between the k-points): 2.0 min on 16 vCPUs (AMD EPYC)."]}}